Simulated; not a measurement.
{"formula": "MgFeRhPd", "space_group": "F-43m", "property": "plasma frequency and Fermi velocity", "method": {"name": "r²SCAN", "program": "The DFT code and BoltzTraP2 26.3.1", "known_error": "In our tests on 28 metals, its plasma frequencies missed the measured ones by 13% in the median and were mostly too high, most of all in the magnets Fe and FeSn, at 1.7 and 2.6 times the measured."}, "notes": ["BoltzTraP2 interpolated the bands from 120 irreducible k-points. The sums over the Fermi surface are at 300 K, without spin–orbit coupling. The plasma frequency is Drude's, unscreened. All electrons are taken to have one mean free path λ, which isn't calculated. Correlations that make electrons heavier are left out.", "These are the figures of the magnetic order that is given, and can change much with that order.", "The remaining notes are on the crystal's structure and ground state.", "r²SCAN puts the magnetic metals Cr, Fe and Co too low in energy beside many of their compounds, so one that has been made can seem unstable, most of all where that element is among its competing phases.", "r²SCAN can give a metal moments that are too large, or that the real one lacks, and can choose the wrong order."], "structure": {"cell": {"a": 6.109}, "sites": [["Mg", "4a", 0, 0, 0], ["Fe", "4b", 0.5, 0.5, 0.5], ["Rh", "4c", 0.25, 0.25, 0.25], ["Pd", "4d", 0.75, 0.75, 0.75]], "relaxed_in": "r²SCAN", "starting_structure": "a calculated one from the Alexandria database"}, "values": {"plasma_frequency_eV": 4.75, "rms_fermi_velocity_1e5_m_per_s": 4.35, "resistivity_times_mean_free_path_1e-16_ohm_m2": 13.1, "spin_polarisation_of_current_percent": 53}, "ground_state": {"method": "r²SCAN", "program": "dft", "energy_above_hull_meV_per_atom": 96, "magnetic_order": "ferromagnetic"}, "notes_on_the_results": {"notes": ["The mean plasma frequency is 4.15 eV for the majority spin and 2.31 eV for the minority spin, which add in squares. In these sums the two spins have 0.08 and 0.57 states per eV and atom, with root-mean-square velocities of 11.2 and 2.26 × 10⁵ m/s. With one relaxation time, the current's spin polarisation is 53%, in favour of the majority spin."]}, "run_times": {"this_property": ["r²SCAN single point with band energies, 3 runs (4 atoms, 16×16×16 k-mesh, spin-polarised): from 35 s (bands at 320 k-points) to 85 s (bands at 120 k-points) on 4 vCPUs (Intel Xeon), summing to 3.2 min.", "BoltzTraP2, band interpolation and Boltzmann transport, 2 runs (4 atoms, 9 bands): 13 s (120 irreducible k-points) and 15 s (56 irreducible k-points) on 4 vCPUs (AMD EPYC).", "Together these used 15 vCPU-minutes."]}}